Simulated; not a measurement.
{"formula": "MgTi2In4", "space_group": "I4/mmm", "property": "orbital make-up of the electronic states", "method": {"name": "r²SCAN, with Löwdin's projections of the states", "program": "our DFT code", "known_error": "In our tests on 61 crystals, our DFT code and VASP agreed within 0.05 eV on a centre and 1 point on a share nine times in ten, but another choice of orbitals often changes a share by 10 to 60% of itself, and typically moves a centre by 0.1 eV, or by 0.3 for an early metal's d and 0.7 for a metal's p."}, "notes": ["Our DFT code projects the states on free atoms' orbitals, made orthogonal by Löwdin's method, and our own script averages over energy, so counts and shares are approximate.", "A shell's centre is the mean energy of the middle 80% of its filled states, over all its element's atoms, and its marks are the means around their 10% and 90% points. Its count includes its share of the bonds, so a formally empty shell has one too.", "Energies are from the Fermi level, and states are counted down to −17 eV. A shell may have gaps between its marks, so its centre is a mean and needn't be a level. Weight in a distant band can pull a mark far out, and the centre too.", "Densities of states are of both spins, and are converged to about 5%, except beside narrow peaks and in dips. Those at the Fermi level are averaged over about 0.1 eV, so beside a steep edge they take in its tail.", "The rest of the states lies in shells that aren't named, such as most elements' outer s, or in no orbital, as between the atoms. Most metals' empty p shells aren't projected on, so their neighbours' counts and shares take in part of that weight.", "These states are calculated without spin–orbit coupling, which would split In 5p.", "The remaining notes are on the crystal's structure and ground state.", "r²SCAN can give a metal moments that are too large, or that the real one lacks, and can choose the wrong order."], "structure": {"cell": {"a": 7.12, "c": 6.114}, "sites": [["Mg", "2a", 0, 0, 0], ["Ti", "4c", 0, 0.5, 0], ["In", "8f", 0.25, 0.25, 0.25]], "relaxed_in": "r²SCAN", "starting_structure": "a calculated one from the Alexandria database"}, "values": {"filled_shells": {"Ti 3d": {"electrons_per_atom": 2.9, "centre_eV": -1.44, "lower_mark_eV": -4.1, "upper_mark_eV": -0.3}, "In 5s": {"electrons_per_atom": 1.2, "centre_eV": -5.91, "lower_mark_eV": -8.4, "upper_mark_eV": -2.6}, "In 5p": {"electrons_per_atom": 2.4, "centre_eV": -2.91, "lower_mark_eV": -6.8, "upper_mark_eV": -0.8}}, "states_at_the_fermi_level_per_eV_per_atom": 0.35, "mean_states_per_eV_per_atom_in_ranges_from_the_fermi_level": {"−1.5 to 0 eV": 0.56, "−0.3 to 0 eV": 0.37, "0 to 0.3 eV": 0.44, "0 to 1.5 eV": 0.87}, "shares_at_the_fermi_level_percent": {"Ti 3d": 60, "In 5p": 27, "In 5s": 5, "the rest": 8}, "states_at_the_fermi_level_per_eV_per_atom_of_its_element": {"Ti 3d": 0.74, "In 5s": 0.031, "In 5p": 0.17}}, "ground_state": {"method": "r²SCAN", "program": "our DFT code", "energy_above_hull_meV_per_atom": 83, "magnetic_order": "antiferromagnetic"}, "notes_on_the_results": {"notes": ["Within 1.5 eV of the Fermi level the density of states, per eV and atom and averaged over about 0.1 eV, is highest (1.39) at +1.40 eV. Within 1.5 eV of the Fermi level it is lowest (0.35) at the Fermi level."]}, "run_times": {"this_property": ["Our DFT code, r²SCAN single point with density of states (14 atoms, 150 k-points, 891-point k-mesh for the density of states, spin-polarised): 80 s on 16 vCPUs (Intel Xeon)."]}}